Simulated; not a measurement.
{"formula": "LaMg3Pd2", "space_group": "P6/mmm", "property": "plasma frequency and Fermi velocity", "method": {"name": "r²SCAN", "program": "The DFT code and BoltzTraP2 26.3.1", "known_error": "In our tests on 28 metals, its plasma frequencies missed the measured ones by 13% in the median and were mostly too high, most of all in the magnets Fe and FeSn, at 1.7 and 2.6 times the measured."}, "notes": ["BoltzTraP2 interpolated the bands from 840 irreducible k-points. The sums over the Fermi surface are at 300 K, without spin–orbit coupling. The plasma frequency is Drude's, unscreened. All electrons are taken to have one mean free path λ, which isn't calculated. Correlations that make electrons heavier are left out."], "structure": {"cell": {"a": 9.972, "c": 4.455}, "sites": [["La", "1a", 0, 0, 0], ["La", "2d", "1/3", "2/3", 0.5], ["Mg", "3f", 0.5, 0, 0], ["Mg", "6k", 0.2986, 0, 0.5], ["Pd", "6l", 0.1831, 0.3662, 0]], "relaxed_in": "r²SCAN", "starting_structure": "a calculated one from the Alexandria database"}, "values": {"plasma_frequency_eV": 3.76, "rms_fermi_velocity_1e5_m_per_s": 4.34, "resistivity_times_mean_free_path_1e-16_ohm_m2": 17.0, "lowest_plasma_frequency_eV": 3.19, "highest_plasma_frequency_eV": 4.69, "resistivity_times_mean_free_path_along_best_axis_1e-16_ohm_m2": 11.6, "resistivity_times_mean_free_path_along_worst_axis_1e-16_ohm_m2": 22.1}, "ground_state": {"method": "r²SCAN", "program": "dft", "energy_above_hull_meV_per_atom": 20, "magnetic_order": "none"}, "notes_on_the_results": {"notes": ["The plasma frequency is 3.19 eV in the ab plane and 4.69 along c, with a root mean square of 3.76. On their own k-mesh, these sums have 0.61 states per eV and atom at the Fermi level.", "The resistivity times λ is 22.1 × 10⁻¹⁶ Ω m² in the ab plane and 11.6 along c, with a harmonic mean of 17.0."]}, "run_times": {"this_property": ["r²SCAN single point with band energies, 9 runs (18 atoms, 144 k-points): from 13 s (bands at 64 k-points) to 1.7 min (bands at 840 k-points) on 16 vCPUs, summing to 6.1 min.", "BoltzTraP2, band interpolation and Boltzmann transport, 5 runs (18 atoms, 11 bands): from 5 s (30 irreducible k-points) to 13 s (840 irreducible k-points) on 4 vCPUs (AMD EPYC), summing to 36 s.", "Together these used 1.7 vCPU-hours."]}}